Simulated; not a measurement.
{"formula": "Tl2AgF6", "space_group": "P4_2/mnm", "property": "optical response and colour of a metal", "method": {"name": "r²SCAN", "program": "dft", "known_error": "In our tests on 21 metals, its reflectance near 633 nm missed the measured one by 4 percentage points in the median, but by 19 to 28 in copper, TiN and AuAl₂, and in an earlier test by 38 in VN."}, "notes": ["The spectrum is that of independent particles, without local fields or spin–orbit coupling. The free electrons' damping isn't calculated, but taken as 0.1 eV. The transitions between bands are smeared by 0.1 eV, and their lifetimes, which would smooth peaks and dips, are left out.", "A reflectance is a flat surface's at normal incidence, and the colour is that of its mirror reflection in daylight. They and ε are means over polarisations. The film is free-standing and has that mean ε, and the sunlight is AM1.5G. The sphere is far smaller than the wavelength, and a value for a range is a mean over photon energy. The dip is the lowest clear local minimum from 390 to 750 nm, and its place is only rough.", "The lowest plasmon is taken as the first energy at which ε₁ rises through zero with an ε₂ under 2, or under 5 if that zero is sharp. The strongest peak of energy loss can lie far higher."], "caution": "The crystal's structure or ground state is in some doubt; see the notes after the results.", "structure": {"cell": {"a": 5.289, "c": 10.939}, "sites": [["Tl", "4e", 0, 0, 0.3341], ["Ag", "2a", 0, 0, 0], ["F", "4f", 0.3127, 0.3127, 0], ["F", "8j", 0.2986, 0.2986, 0.3215]], "relaxed_in": "r²SCAN", "starting_structure": "a calculated one from the Alexandria database"}, "values": {"unscreened_plasma_energy_of_free_electrons_eV": 2.58, "least_unscreened_plasma_energy_over_polarisations_eV": 1.96, "polarisation_of_plasmon_and_onset": "across c", "lowest_plasmon_eV": 1.74, "interband_onset_eV": 1.01, "width_of_clear_window_above_plasmon_eV": 0.0, "reflectance_percent": {"450 nm": 2, "550 nm": 12, "633 nm": 7, "650 nm": 7}, "permittivity_at_633_nm": {"ε1": 1.1, "ε2": 1.3}, "dip_in_reflectance": {"wavelength_nm": 400, "reflectance_percent": 1}, "interband_ε2": {"0.5 eV": 0.05, "0.75 eV": 0.05, "1 eV": 2.2, "1.25 eV": 4.2, "1.5 eV": 2.5, "2 eV": 1.3, "3 eV": 0.46, "5 eV": 1.1}, "colour_CIELAB": {"L*": 39, "a*": -25, "b*": 23, "C*": 34}, "sunlight_absorbed_by_an_opaque_piece_percent": 73, "daylight_through_a_10_nm_film_percent": 82, "width_of_hyperbolic_range_eV": 0.22, "absorption_of_a_small_sphere_in_water_um2_per_um3": {"400 to 700 nm": 14, "700 to 1350 nm": 27}, "mean_interband_ε2_from_800_to_2500_nm": 1.9}, "ground_state": {"method": "r²SCAN", "program": "dft", "energy_above_hull_meV_per_atom": 82, "magnetic_order": "none"}, "notes_on_the_results": {"notes": ["The free electrons' plasma energy is 2.58 eV (2.8 across c and 2.0 along c). The plasmon is given for light polarised across c, where the crystal conducts best. With the transitions between bands, the lowest plasmon lies at 1.74 eV, where that polarisation's ε₁ rises through zero and ε₂, with the free electrons' part, is 1.2. By axis, the lowest plasmons are: 1.74 eV across c and 0.74 eV along c.", "Up to 8 eV, the mean ε₂ of the transitions between bands has local peaks of 4.3 at 1.2 eV, 2.1 at 2.3 eV and 1.8 at 6.3 eV. For light polarised across c, the ε₂ of the transitions between bands first reaches 1 at 1.01 eV. It is over 1 at the plasmon, so no clear window, in which it would stay under 1, opens there.", "Between 0.5 and 5 eV, a small sphere of it in water absorbs with its most prominent peak at 0.96 eV, where its cross-section for each volume is 47 μm² per μm³ and ε is −3.6 + 1.5i for the polarisation that absorbs most. The sphere's plasmon needs ε₁ near −3.5 and a small ε₂.", "From 0.78 eV to 1.00 eV the crystal is hyperbolic: ε₁ is negative for one polarisation and positive for another, and in both larger in size than ε₂. The loss matters least at 0.84 eV, where ε is −6.7 + 1.5i across c and 2.9 + 1.3i along c. Its lower end is set by the positive ε₁, and just beyond it ε is 0.76 + 0.98i along c. Its upper end is set by the positive ε₁, and just beyond it ε is 5.1 + 5.3i along c.", "The remaining notes are on the crystal's structure and ground state.", "In our runs, under 1% of the halogen-rich crystals that began from a measured structure were metals without moments. So the real crystal may distort, split its valences or take moments, and have a gap, though HSE06 seldom opened one in such a metal's own structure."]}, "run_times": {"this_property": ["r²SCAN single point with independent-particle optics (18 atoms, 192 k-points, 48-point k-mesh for the optics, 179 bands, k·p interpolation between the k-points): 61 s on 4 vCPUs (Intel Xeon)."]}}